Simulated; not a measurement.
{"material": "Ru(0001) on SrO(110) (rock salt structure)", "family": "metal films on oxides and halides", "design": {"metal": "Ru(0001)", "substrate": "SrO(110)"}, "interface": "Ru(0001) on SrO(110) (rock salt structure)", "metal_structure": "hcp", "model": "A clean film on a clean face, at 0 K. It is strained to a common cell with at least six of its atoms to a layer, and never to a smaller one or a multiple of that, even where the two lattices match, so it usually meets the face at many different sites. The work of adhesion is the work to part them, or twice the metal's surface energy if that is less. The contact angle follows from it by the Young–Dupré equation.", "method": "r²SCAN+rVV10 with PAW at 450 eV, in the DFT code. The learned potential PET-MAD searched for the face's reconstruction and the film's placing, and DFT relaxed the lowest that it found, with the ceramic's lower half held and the film's outer layers rigid. There is no dipole correction. Each material's crystal and surface energy, and an insulator's band edges, were calculated once beforehand, and aren't among this design's timed runs.", "check_against_measurements": {"summary": "The work of adhesion was compared with published wetting, mostly read at second hand (Harding 1970, Ogino 1973, Li 1992, Gladkikh 2015, and others). Nearly all is of liquid drops, whose works were divided by 0.78, the median ratio of the liquids' measured tensions to the calculated surface energies. On 46 pairs, changes were 0.73 J/m² off, against 0.84 for predicting none, but changes of substrate alone were no better than predicting none, and Fe, Co and Ni on silica came out about 1 J/m² too low. So the least change is supported only for a change of metal. A single contact angle, fitted to all pairs, does better, at 0.60. Pairs that reacted in the laboratory were left out, though some are allowed here, such as Ti on MgO. The angle was not scored, and the height and the barrier are unchecked. Three pairs that were found later, on Y₂O₃ and BaTiO₃, were missed by 0.4 to 0.6 J/m², and leave those figures nearly as they are. Only 16 of the listed crystals were compared, so the rest are unchecked, as are films of Sb, Bi and compounds.", "properties": {"work of adhesion": {"bar": "missed, with an error in a change of 0.73 J/m² where at most 0.45 was allowed, and 73% of signs right where 80% were needed", "least_change_taken_as_resolved": "0.8 J/m²"}}, "failed": {"a work of adhesion's change between two substrates": "an error in a change of 0.68 J/m², against a bar of 0.45 and 0.60 for predicting no change"}}, "work_of_adhesion_J_per_m2": 1.36, "work_to_part_J_per_m2": 1.36, "work_to_part_before_sides_relax_J_per_m2": 2.25, "work_to_part_by_PET_MAD_J_per_m2": 0.99, "contact_angle_degrees": 125, "metal_surface_energy_J_per_m2": 3.24, "ceramic_surface_energy_mean_of_both_faces_J_per_m2": 1.51, "first_layer_above_highest_ceramic_atom_angstrom": 2.31, "first_layer_to_nearest_ceramic_atom": {"Ru–O": {"least_angstrom": 1.93, "mean_angstrom": 3.15}, "Ru–Sr": {"least_angstrom": 2.89, "mean_angstrom": 3.24}}, "in_the_top_angstrom_of_a_cell_of_the_bare_face": "1 Sr and 1 O", "area_angstrom2": 112.1, "film_principal_strains": [0.0244, -0.0339], "angle_as_laid_between_film_shortest_in_plane_bond_and_face_shortest_repeat_degrees": 18.1, "k_mesh": [4, 2, 1], "electron_barrier_with_HSE06_edges_eV": 1.82, "ceramic_HSE06_gap_on_its_mesh_eV": 4.79, "barrier_range_over_the_middle_atoms_eV": 0.6, "barrier_definition": "The bulk's HSE06 conduction edge, lined up on the electrostatic potential at the slab's middle atoms, less the slab's r²SCAN+rVV10 Fermi level. The range is the span of those atoms' line-ups. That span is between single sites of a thin, relaxed slab, and isn't the mean's error. In 173 test designs the innermost atoms alone moved the mean by at most about 0.25 eV.", "bulk_HSE06_and_r2SCAN_edges_seconds_on_16_CPUs": 6, "structure_relaxed_by_PET_MAD": {"cell_angstrom": [[-7.269, 0.0, 0.0], [-3.635, -15.421, 0.0], [0.0, 0.0, 27.259]], "elements": ["O", "O", "O", "O", "O", "O", "Sr", "Sr", "Sr", "Sr", "Sr", "Sr", "O", "O", "O", "O", "O", "O", "Sr", "Sr", "Sr", "Sr", "Sr", "Sr", "O", "O", "O", "O", "O", "O", "Sr", "Sr", "Sr", "Sr", "Sr", "Sr", "O", "O", "O", "O", "O", "O", "Sr", "Sr", "Sr", "Sr", "Sr", "Sr", "O", "O", "O", "O", "O", "O", "Sr", "Sr", "Sr", "Sr", "Sr", "Sr", "Ru", "Ru", "Ru", "Ru", "Ru", "Ru", "Ru", "Ru", "Ru", "Ru", "Ru", "Ru", "Ru", "Ru", "Ru", "Ru", "Ru", "Ru", "Ru", "Ru", "Ru", "Ru", "Ru", "Ru", "Ru", "Ru", "Ru", "Ru", "Ru", "Ru", "Ru", "Ru", "Ru", "Ru", "Ru", "Ru", "Ru", "Ru", "Ru", "Ru", "Ru", "Ru", "Ru", "Ru", "Ru", "Ru", "Ru", "Ru", "Ru", "Ru", "Ru", "Ru", "Ru", "Ru", "Ru", "Ru", "Ru", "Ru", "Ru", "Ru", "Ru", "Ru", "Ru", "Ru", "Ru", "Ru", "Ru", "Ru", "Ru", "Ru", "Ru", "Ru"], "positions_angstrom": [[-7.27, -7.711, 5.587], [-7.27, -2.571, 5.587], [-3.635, -7.711, 5.587], [-3.635, -2.571, 5.587], [-7.27, -12.851, 5.587], [-3.635, -12.851, 5.587], [-7.271, -10.281, 5.5], [-7.271, -5.141, 5.5], [-3.636, -10.281, 5.5], [-3.636, -5.141, 5.5], [-3.636, -0.001, 5.5], [-0.001, -0.001, 5.5], [-5.453, -10.281, 7.137], [-5.453, -5.14, 7.137], [-9.088, -10.281, 7.137], [-1.818, -5.14, 7.137], [-1.818, -0.0, 7.137], [-5.453, -0.0, 7.137], [-5.453, -7.711, 7.178], [-5.453, -2.57, 7.178], [-1.818, -7.711, 7.178], [-1.818, -2.57, 7.178], [-5.453, -12.851, 7.178], [-9.088, -12.851, 7.178], [-7.27, -7.71, 9.046], [-7.27, -2.57, 9.046], [-3.635, -7.71, 9.046], [-3.635, -2.57, 9.046], [-7.27, -12.851, 9.046], [-3.635, -12.851, 9.046], [-7.27, -10.281, 9.046], [-7.27, -5.14, 9.046], [-3.635, -10.281, 9.046], [-3.635, -5.14, 9.046], [-3.635, 0.0, 9.046], [0.0, 0.0, 9.046], [-5.486, -10.281, 10.9], [-5.425, -5.141, 10.901], [-9.124, -10.317, 10.88], [-1.782, -5.104, 10.886], [-5.421, -15.43, 10.855], [-9.123, -15.412, 10.853], [-5.452, -7.708, 10.978], [-5.413, -2.52, 10.885], [-1.815, -7.709, 10.906], [-1.817, -2.523, 10.808], [-5.489, -12.902, 10.879], [-9.087, -12.898, 10.799], [-7.343, -7.497, 12.655], [-6.95, -2.435, 12.989], [-3.561, -7.917, 12.648], [-3.557, -2.557, 12.368], [-7.348, -12.878, 12.35], [-3.958, -12.977, 12.996], [-7.329, -10.472, 12.616], [-7.218, -4.901, 12.59], [-3.689, -10.523, 12.58], [-3.577, -4.962, 12.625], [-7.272, -15.419, 12.587], [-3.636, -15.419, 12.657], [-4.531, -3.896, 15.42], [-1.948, -3.069, 15.378], [-6.636, -2.253, 15.077], [-5.109, -6.451, 15.396], [-2.412, -5.767, 15.42], [-7.165, -4.893, 15.478], [-5.766, -8.987, 15.388], [-3.313, -8.058, 14.58], [-7.583, -7.362, 14.589], [-6.372, -11.534, 15.423], [-3.657, -10.544, 15.45], [-8.425, -9.685, 15.413], [-6.945, -14.099, 15.413], [-4.245, -13.149, 15.089], [-8.927, -12.354, 15.395], [-7.572, -16.74, 15.415], [-5.023, -15.887, 15.408], [-9.497, -14.975, 15.405], [-5.591, -4.969, 17.497], [-2.998, -4.127, 17.464], [-7.628, -3.252, 17.419], [-6.264, -7.523, 17.484], [-3.578, -6.705, 17.513], [-8.277, -5.856, 17.548], [-6.833, -10.083, 17.481], [-4.208, -9.205, 17.509], [-8.863, -8.36, 17.518], [-7.438, -12.667, 17.494], [-4.807, -11.821, 17.441], [-9.456, -10.945, 17.493], [-8.036, -15.251, 17.471], [-5.376, -14.358, 17.43], [-10.096, -13.514, 17.42], [-5.057, -2.404, 17.454], [-6.016, -16.975, 17.485], [-10.662, -16.133, 17.406], [-4.536, -3.847, 19.631], [-1.91, -2.99, 19.631], [-6.555, -2.134, 19.631], [-5.141, -6.417, 19.631], [-2.516, -5.56, 19.631], [-7.161, -4.704, 19.631], [-5.747, -8.987, 19.631], [-3.122, -8.13, 19.631], [-7.766, -7.274, 19.631], [-6.353, -11.557, 19.631], [-3.728, -10.701, 19.631], [-8.372, -9.844, 19.631], [-6.959, -14.128, 19.631], [-4.334, -13.271, 19.631], [-8.978, -12.414, 19.631], [-7.564, -16.698, 19.631], [-4.939, -15.841, 19.631], [-9.584, -14.984, 19.631], [-5.612, -4.989, 21.759], [-2.987, -4.132, 21.759], [-7.632, -3.276, 21.759], [-6.218, -7.559, 21.759], [-3.593, -6.703, 21.759], [-8.238, -5.846, 21.759], [-6.824, -10.13, 21.759], [-4.199, -9.273, 21.759], [-8.843, -8.416, 21.759], [-7.43, -12.7, 21.759], [-4.805, -11.843, 21.759], [-9.449, -10.986, 21.759], [-8.036, -15.27, 21.759], [-5.41, -14.413, 21.759], [-10.055, -13.556, 21.759], [-5.007, -2.419, 21.759], [-6.016, -16.983, 21.759], [-10.661, -16.126, 21.759]]}, "structure_relaxed_by_DFT": {"cell_angstrom": [[-7.269, 0.0, 0.0], [-3.635, -15.421, 0.0], [0.0, 0.0, 27.259]], "elements": ["O", "O", "O", "O", "O", "O", "Sr", "Sr", "Sr", "Sr", "Sr", "Sr", "O", "O", "O", "O", "O", "O", "Sr", "Sr", "Sr", "Sr", "Sr", "Sr", "O", "O", "O", "O", "O", "O", "Sr", "Sr", "Sr", "Sr", "Sr", "Sr", "O", "O", "O", "O", "O", "O", "Sr", "Sr", "Sr", "Sr", "Sr", "Sr", "O", "O", "O", "O", "O", "O", "Sr", "Sr", "Sr", "Sr", "Sr", "Sr", "Ru", "Ru", "Ru", "Ru", "Ru", "Ru", "Ru", "Ru", "Ru", "Ru", "Ru", "Ru", "Ru", "Ru", "Ru", "Ru", "Ru", "Ru", "Ru", "Ru", "Ru", "Ru", "Ru", "Ru", "Ru", "Ru", "Ru", "Ru", "Ru", "Ru", "Ru", "Ru", "Ru", "Ru", "Ru", "Ru", "Ru", "Ru", "Ru", "Ru", "Ru", "Ru", "Ru", "Ru", "Ru", "Ru", "Ru", "Ru", "Ru", "Ru", "Ru", "Ru", "Ru", "Ru", "Ru", "Ru", "Ru", "Ru", "Ru", "Ru", "Ru", "Ru", "Ru", "Ru", "Ru", "Ru", "Ru", "Ru", "Ru", "Ru", "Ru", "Ru"], "positions_angstrom": [[-7.27, -7.711, 5.587], [-7.27, -2.571, 5.587], [-3.635, -7.711, 5.587], [-3.635, -2.571, 5.587], [-7.27, -12.851, 5.587], [-3.635, -12.851, 5.587], [-7.271, -10.281, 5.5], [-7.271, -5.141, 5.5], [-3.636, -10.281, 5.5], [-3.636, -5.141, 5.5], [-3.636, -0.001, 5.5], [-0.001, -0.001, 5.5], [-5.453, -10.281, 7.137], [-5.453, -5.14, 7.137], [-9.088, -10.281, 7.137], [-1.818, -5.14, 7.137], [-1.818, -0.0, 7.137], [-5.453, -0.0, 7.137], [-5.453, -7.711, 7.178], [-5.453, -2.57, 7.178], [-1.818, -7.711, 7.178], [-1.818, -2.57, 7.178], [-5.453, -12.851, 7.178], [-9.088, -12.851, 7.178], [-7.27, -7.71, 9.046], [-7.27, -2.57, 9.046], [-3.635, -7.71, 9.046], [-3.635, -2.57, 9.046], [-7.27, -12.851, 9.046], [-3.635, -12.851, 9.046], [-7.27, -10.281, 9.046], [-7.27, -5.14, 9.046], [-3.635, -10.281, 9.046], [-3.635, -5.14, 9.046], [-3.635, 0.0, 9.046], [0.0, 0.0, 9.046], [-5.477, -10.275, 10.874], [-5.427, -5.143, 10.882], [-9.107, -10.308, 10.854], [-1.804, -5.112, 10.859], [-5.425, -15.429, 10.836], [-9.114, -15.414, 10.837], [-5.452, -7.709, 10.967], [-5.414, -2.518, 10.879], [-1.822, -7.71, 10.893], [-1.811, -2.52, 10.819], [-5.486, -12.903, 10.871], [-9.093, -12.901, 10.811], [-7.359, -7.442, 12.647], [-7.006, -2.446, 12.937], [-3.548, -7.986, 12.671], [-3.562, -2.554, 12.386], [-7.338, -12.866, 12.361], [-3.91, -12.975, 12.945], [-7.312, -10.463, 12.59], [-7.242, -4.882, 12.541], [-3.669, -10.537, 12.536], [-3.591, -4.964, 12.61], [-7.269, -15.412, 12.564], [-3.636, -15.417, 12.64], [-4.543, -3.879, 15.389], [-1.923, -3.049, 15.35], [-6.623, -2.248, 15.059], [-5.132, -6.437, 15.362], [-2.389, -5.82, 15.383], [-7.156, -4.852, 15.44], [-5.791, -8.974, 15.358], [-3.329, -8.092, 14.594], [-7.58, -7.348, 14.562], [-6.378, -11.542, 15.394], [-3.679, -10.594, 15.427], [-8.461, -9.666, 15.371], [-6.931, -14.1, 15.384], [-4.256, -13.17, 15.076], [-8.944, -12.378, 15.359], [-7.577, -16.745, 15.376], [-4.995, -15.877, 15.393], [-9.511, -14.979, 15.387], [-5.595, -4.972, 17.442], [-2.985, -4.134, 17.389], [-7.624, -3.243, 17.394], [-6.242, -7.53, 17.473], [-3.586, -6.72, 17.459], [-8.244, -5.858, 17.496], [-6.851, -10.087, 17.41], [-4.202, -9.228, 17.453], [-8.857, -8.358, 17.498], [-7.447, -12.67, 17.447], [-4.83, -11.834, 17.417], [-9.45, -10.946, 17.443], [-8.038, -15.256, 17.408], [-5.388, -14.379, 17.411], [-10.088, -13.516, 17.403], [-5.034, -2.409, 17.441], [-6.016, -16.976, 17.436], [-10.655, -16.116, 17.414], [-4.533, -3.848, 19.554], [-1.908, -2.992, 19.554], [-6.552, -2.135, 19.554], [-5.138, -6.419, 19.554], [-2.513, -5.562, 19.554], [-7.158, -4.705, 19.554], [-5.744, -8.989, 19.554], [-3.119, -8.132, 19.554], [-7.764, -7.275, 19.554], [-6.35, -11.559, 19.554], [-3.725, -10.702, 19.554], [-8.369, -9.846, 19.554], [-6.956, -14.129, 19.554], [-4.331, -13.272, 19.554], [-8.975, -12.416, 19.554], [-7.562, -16.699, 19.554], [-4.936, -15.842, 19.554], [-9.581, -14.986, 19.554], [-5.61, -4.991, 21.682], [-2.984, -4.134, 21.682], [-7.629, -3.277, 21.682], [-6.215, -7.561, 21.682], [-3.59, -6.704, 21.682], [-8.235, -5.848, 21.682], [-6.821, -10.131, 21.682], [-4.196, -9.274, 21.682], [-8.84, -8.418, 21.682], [-7.427, -12.701, 21.682], [-4.802, -11.844, 21.682], [-9.446, -10.988, 21.682], [-8.033, -15.271, 21.682], [-5.408, -14.415, 21.682], [-10.052, -13.558, 21.682], [-5.004, -2.421, 21.682], [-6.013, -16.985, 21.682], [-10.658, -16.128, 21.682]]}, "notes_on_the_results": {"warnings": ["The ceramic's highest atom, from which the height is taken, is one O that stands 0.35 Å higher than the top of the bare face. It needn't have risen alone."]}, "run_times": ["search of a film's placings with PET-MAD (132 atoms): 125 s on 16 vCPUs (AMD EPYC).", "r²SCAN+rVV10 relaxation of a slab, 5 runs (60 to 132 atoms): 40 to 1,016 s each on 16 vCPUs (AMD EPYC, Intel Xeon).", "r²SCAN+rVV10 levels of a slab (132 atoms): 112 s on 16 vCPUs (AMD EPYC)."]}